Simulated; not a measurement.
{"formula": "Sc2CuSb4", "space_group": "P-4m2", "property": "optical response and colour of a metal", "method": {"name": "r²SCAN", "program": "dft", "known_error": "In our tests on 21 metals, its reflectance near 633 nm missed the measured one by 4 percentage points in the median, but by 19 to 28 in copper, TiN and AuAl₂, and in an earlier test by 38 in VN."}, "notes": ["The spectrum is that of independent particles, without local fields or spin–orbit coupling. The free electrons' damping isn't calculated, but taken as 0.1 eV. The transitions between bands are smeared by 0.1 eV, and their lifetimes, which would smooth peaks and dips, are left out.", "A reflectance is a flat surface's at normal incidence, and the colour is that of its mirror reflection in daylight. They and ε are means over polarisations. The film is free-standing and has that mean ε, and the sunlight is AM1.5G. The sphere is far smaller than the wavelength, and a value for a range is a mean over photon energy. The dip is the lowest clear local minimum from 390 to 750 nm, and its place is only rough.", "The lowest plasmon is taken as the first energy at which ε₁ rises through zero with an ε₂ under 2, or under 5 if that zero is sharp. The strongest peak of energy loss can lie far higher. Over 8 eV ε₁ often grazes zero, so the plasmon can be many eV wide, and another zero could have counted. Its energy hasn't been tested against measurement."], "values": {"unscreened_plasma_energy_of_free_electrons_eV": 5.15, "least_unscreened_plasma_energy_over_polarisations_eV": 2.6, "polarisation_of_plasmon_and_onset": "across c", "lowest_plasmon_eV": 15.38, "interband_onset_eV": null, "reflectance_percent": {"450 nm": 54, "550 nm": 52, "633 nm": 53, "650 nm": 54}, "permittivity_at_633_nm": {"ε1": 2.4, "ε2": 20}, "dip_in_reflectance": {"wavelength_nm": 570, "reflectance_percent": 52}, "interband_ε2": {"0.5 eV": 27, "0.75 eV": 20, "1 eV": 25, "1.25 eV": 25, "1.5 eV": 19, "2 eV": 19, "3 eV": 16, "5 eV": 6.8}, "colour_CIELAB": {"L*": 78, "a*": 0, "b*": -2, "C*": 2}, "sunlight_absorbed_by_an_opaque_piece_percent": 40, "daylight_through_a_10_nm_film_percent": 22, "width_of_hyperbolic_range_eV": 0.11, "absorption_of_a_small_sphere_in_water_um2_per_um3": {"400 to 700 nm": 14, "700 to 1350 nm": 5.4}, "mean_interband_ε2_from_800_to_2500_nm": 23}, "structure": {"cell": {"a": 4.232, "c": 9.036}, "sites": [["Sc", "2g", 0, 0.5, 0.239], ["Cu", "1a", 0, 0, 0], ["Sb", "1c", 0.5, 0.5, 0.5], ["Sb", "1d", 0, 0, 0.5], ["Sb", "2g", 0, 0.5, 0.8508]], "relaxed_in": "r²SCAN", "starting_structure": "a calculated one, made by putting other elements into a structure from the Materials Project or the Crystallography Open Database and relaxing it with the learned potential PET-OMat"}, "ground_state": {"method": "r²SCAN", "program": "dft", "energy_above_hull_meV_per_atom": 71, "magnetic_order": "none"}, "notes_on_the_results": {"notes": ["The free electrons' plasma energy is 5.15 eV (6.0 across c and 2.6 along c). The plasmon is given for light polarised across c, where the crystal conducts best. That polarisation's ε₁ first rises through zero at 2.10 eV, but with an ε₂ of 16 that is too damped to count as a plasmon. The lowest zero that is sharp, or has little loss, is the plasmon at 15.38 eV.", "For light polarised across c, the ε₂ of the transitions between bands is already over 1 at 0.3 eV, the lowest energy that is looked at, so no onset is given. A clear window, in which it stays under 1 just above the plasmon, is looked for only where the plasmon lies under 5 eV.", "At 633 nm, by axis, ε is −2.0 + 16i across c and 11 + 27i along c.", "The absorption of a small sphere of it in water has no strong, clear peak between 0.5 and 5 eV, but rises to 76 μm² per μm³ by 5 eV. The sphere's plasmon needs ε₁ near −3.5 and a small ε₂.", "From 0.67 eV to 0.78 eV the crystal is hyperbolic: ε₁ is negative for one polarisation and positive for another, and in both larger in size than ε₂. The loss matters least at 0.72 eV, where ε is −67 + 30i across c and 23 + 22i along c. Its lower end is set by the positive ε₁, and just beyond it ε is 19 + 20i along c. Its upper end is set by the positive ε₁, and just beyond it ε is 26 + 26i along c."]}, "run_times": {"this_property": ["r²SCAN single point with independent-particle optics (7 atoms, 384 k-points, 192-point k-mesh for the optics, 109 bands, k·p interpolation between the k-points): 81 s on 4 vCPUs (AMD EPYC)."]}}